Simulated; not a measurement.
{"formula": "Sr2MnSbO6", "space_group": "I4/m", "property": "Mössbauer parameters", "of": {"nucleus": "121Sb"}, "method": {"name": "r²SCAN", "program": "dft", "known_error": "In our tests its isomer shifts missed 16 measured ones by 0.5 mm/s on average, and its quadrupole couplings missed 83 measured ones of various elements, three of them Sb's, by 10% in the median."}, "notes": ["The parameters are for atoms at rest. Velocities are for the γ ray of 37.13 keV. They are calculated without the U, on the structure and in the magnetic order that r²SCAN+U gave. The coupling is eQVzz, for the ground level's tabulated quadrupole moment Q of −543 mb (Stone, IAEA, INDC(NDS)-0833, 2021).", "The hyperfine field rests on the calculated magnetic order, leaves out its orbital and dipolar parts, and isn't given as a value. At Sb in Pd₂MnSb it was 15% too large (Phys. Rev. C 13, OSTI 7362589).", "The isomer shift is against InSb, from the density at the nucleus by a straight line that is fitted to the measured shifts of 16 sites. In our tests that line put InSb itself at +0.47 mm/s, and not at zero. How well it ranks similar crystals hasn't been tested.", "Spin–orbit coupling is left out, which can move the gradients at and beside Sb. In our tests it moved some heavy elements' by next to nothing, and Bi's in Bi₂Se₃ by over half.", "The gradients are those of the magnetic state, whose order, uneven filling of the orbitals or slight distortion can give a site a gradient or an asymmetry that the structure's symmetry forbids.", "The remaining notes are on the crystal's structure and ground state.", "In our tests on oxides, the gap in r²SCAN with a U missed measured ones by 0.5 eV on average, and was about as often too wide as too narrow.", "r²SCAN+U can choose the wrong magnetic order, or give one to a crystal that really has none."], "caution": "The crystal's structure or ground state is in some doubt; see the notes after the results.", "values": {"sites": {"Sb": {"isomer_shift_mm_per_s": 8.01, "quadrupole_coupling_mm_per_s": 4.4, "Vzz_1e21_V_per_m2": -10.0, "asymmetry": 0, "Vzz_axis": "along c (towards a neighbouring O)", "contact_hyperfine_field_T": null}}}, "structure": {"cell": {"a": 5.459, "c": 8.385}, "sites": [["Sr", "4d", 0, 0.5, 0.25], ["Mn", "2a", 0, 0, 0], ["Sb", "2b", 0, 0, 0.5], ["O", "4e", 0, 0, 0.2665], ["O", "8h", 0.1999, 0.2915, 0]], "relaxed_in": "r²SCAN+U (U = 1.7 eV on Mn)", "starting_structure": "a calculated one from the Materials Project"}, "ground_state": {"method": "r²SCAN+U", "program": "dft", "energy_above_hull_meV_per_atom": 0, "magnetic_order": "ferromagnetic"}, "notes_on_the_results": {"notes": ["At Sb the calculation gives a contact hyperfine field of +67.9 T, counted as positive along the crystal's net spin moment.", "By Löwdin's projections, Sb's valence shell holds 0.92 s and 1.78 p electrons, of which the p orbital along the axis of Vzz holds 0.60 electrons, and the two across it 0.59 each on average. These counts move charge from anions to cations, so they compare only between sites with like neighbours, and to about 0.03 electron. In our tests an imbalance of under 0.2 electron followed the gradient poorly. In a few test crystals an s electron was worth about −19 mm/s of shift, and a p electron +1.", "The remaining notes are on the crystal's structure and ground state.", "The gap depends on the magnetic order: on the k-points of the final runs in r²SCAN+U, an order with opposed spins at +8.4 meV per Mn has a gap about 0.5 eV wider than the given order's.", "The electrons with a U may settle in several states, and this is the lowest that a search found in this cell."]}, "run_times": {"this_property": ["r²SCAN single point, 3 runs (10 atoms, spin-polarised): from 12 s (75 k-points) to 28 s (300 k-points) on 4 vCPUs (AMD EPYC), summing to 68 s.", "r²SCAN single point with electric field gradients (10 atoms, 300 k-points, spin-polarised): 23 s on 4 vCPUs (AMD EPYC).", "Together these used 6.1 vCPU-minutes."]}}